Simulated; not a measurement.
{"formula": "Co5Ir", "space_group": "C2/m", "property": "surface energy and work function", "of": {"face": "(0 0 1)", "termination": "half a plane of Ir, with Co at 0.95 Å beneath it as cut"}, "method": {"name": "r²SCAN on a slab", "program": "dft", "known_error": "In our r²SCAN tests on four faces of Fe and Ni, work functions were 0.25 to 1.0 eV too low, and Fe's mean surface energy matched measurement; other magnets' are untested."}, "notes": ["The slab was started in the crystal's magnetic order, and no other was tried at the face.", "The surface stress is rough: in our test on one face of a metal, it went from 0.8 to 1.9 N/m with the mesh and the thickness.", "The moments are sizes, for each element's outermost atoms, however deep those lie. Each is within a sphere whose radius is about 0.4 of its atom's shortest bond, so a change in that bond at the face changes the value by that alone.", "The cut leaves half of one plane on each side, and a face that ends in a whole plane can have very different values.", "The cut breaks 46.7 Co–Ir (2.53 to 2.88 Å) and 15.6 Co–Co (2.47 Å) bonds per nm², for the two new faces together.", "The slab is bare and stoichiometric. A learned potential (PET-OMat) chose its cut and starting positions, from which r²SCAN relaxed it. A reconstruction may have been missed, and no other thickness was tried.", "The values leave out spin–orbit coupling.", "The remaining notes are on the crystal's structure and ground state.", "r²SCAN puts the magnetic metals Cr, Fe and Co too low in energy beside many of their compounds, so one that has been made can seem unstable, most of all where that element is among its competing phases.", "The magnetic orders were compared without spin–orbit coupling, which is strong on Ir, and can change which is lowest.", "r²SCAN can give a metal moments that are too large, or that the real one lacks, and can choose the wrong order."], "values": {"surface_energy_J_per_m2": 2.7, "work_function_eV": 4.64, "tensile_surface_stress_averaged_over_directions_N_per_m": 2.9, "outer_atoms_move_out_from_slab_middle_A": {"Ir": -0.2}, "moment_within_spheres_of_topmost_atoms_μB": {"Ir": 0.92, "Co": 2.12}, "their_moment_within_spheres_in_the_crystal_μB": {"Ir": 0.8, "Co": 2.1}}, "structure": {"cell": {"a": 9.059, "b": 2.834, "c": 5.769, "beta": 108.41}, "sites": [["Co", "2a", 0, 0, 0], ["Co", "4i", 0.3236, 0, 0.6739], ["Co", "4i", 0.3316, 0, 0.1523], ["Ir", "2c", 0, 0, 0.5]], "relaxed_in": "r²SCAN", "starting_structure": "a calculated one from the Alexandria database", "slab": {"atoms": 36, "thickness_A": 16.4, "surface_cell": {"a": 2.83, "b": 9.06, "gamma": 90.0}}}, "ground_state": {"method": "r²SCAN", "program": "dft", "energy_above_hull_meV_per_atom": 10, "magnetic_order": "ferromagnetic"}, "notes_on_the_results": {"notes": ["Another cut of this face gives 2.79 J/m², as the mean of its two sides.", "The remaining notes are on the crystal's structure and ground state.", "The crystal's relaxation began in space group Cm with 6 atoms in the primitive cell, and ended within 0.03 Å of the higher symmetry of space group C2/m."]}, "run_times": {"this_property": ["The learned potential PET-OMat, first guess at the structure, which DFT may not use (6 atoms): 10 s on 4 vCPUs (AMD EPYC).", "The learned potential PET-OMat, screening and relaxations of candidate slabs, 3 runs (at most 96 atoms): from 42 s (1 face) to 2.8 min (14 faces) on 16 vCPUs (AMD EPYC), summing to 4.3 min.", "r²SCAN relaxation in a fixed cell, 4 runs (spin-polarised, cell with vacuum): from 2.4 min (36 atoms, 52 k-points, 6 steps) to 3.9 min (42 atoms, 42 k-points, 5 steps) on 16 vCPUs (AMD EPYC), summing to 12 min.", "r²SCAN single point, 8 runs (spin-polarised): from 42 s (12 atoms, 1,440 k-points) to 3.8 min (42 atoms, 90 k-points, cell with vacuum) on 16 vCPUs (AMD EPYC), summing to 15 min.", "Together these used 8.5 vCPU-hours.", "These runs were for 4 cuts of its faces together."]}}